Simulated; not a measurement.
{"formula": "Sr2NiZrO6", "space_group": "Fm-3m", "property": "effective masses", "method": {"name": "r²SCAN+U without spin–orbit coupling or phonons, as the bare bands' conductivity masses, averaged over each edge's carriers at 300 K", "program": "The DFT code and BoltzTraP2 26.3.1", "known_error": "We have no test on the edges of a gap that may lie between d levels, whose masses depend strongly on the functional and the U."}, "notes": ["The distance to the next band is the least at one k-point, among the states within 0.1 eV of the edge.", "The remaining notes are on the crystal's structure and ground state.", "In a compound of low-spin Fe, Co or Ni without moments, the gap in r²SCAN+U can be too wide as well as too narrow."], "caution": "Some of these results are doubtful; see the notes after them.", "values": {"electron_mass_mₑ": 0.47, "electron_density_of_states_mass_mₑ": 4.1, "effective_density_of_conduction_states_at_300_K_per_cm3": 2.1e+20, "conduction_bottom_at": "X", "distance_to_the_next_conduction_band_eV": 0.0, "hole_mass_mₑ": 1.9, "hole_density_of_states_mass_mₑ": 5.5, "effective_density_of_valence_states_at_300_K_per_cm3": 3.2e+20, "valence_top_at": "Γ", "distance_to_the_next_valence_band_eV": 0.0}, "structure": {"cell": {"a": 7.844}, "sites": [["Sr", "8c", 0.25, 0.25, 0.25], ["Ni", "4a", 0, 0, 0], ["Zr", "4b", 0.5, 0.5, 0.5], ["O", "24e", 0.2379, 0, 0]], "relaxed_in": "r²SCAN+U (U = 2.4 eV on Ni)", "starting_structure": "a calculated one from the Alexandria database"}, "ground_state": {"method": "r²SCAN+U", "program": "dft", "energy_above_hull_meV_per_atom": 53, "magnetic_order": "none"}, "notes_on_the_results": {"notes": ["The conduction band comes within 0.02 eV of its bottom at Γ too.", "Three bands meet at the valence top, to within 5 meV.", "The gap of these bands, 1.09 eV, is well under HSE06's with spin–orbit coupling, 2.24, but HSE06 can overstate the gaps of such compounds, so either may be the nearer."]}, "run_times": {"this_property": ["r²SCAN+U single point with band energies, 3 runs (10 atoms, 7×7×7 k-mesh): from 6 s (bands at 1 k-point) to 16 s (bands at 113 k-points) on 4 vCPUs (AMD EPYC), summing to 31 s.", "r²SCAN+U single point with band energies, 4 runs (10 atoms, 7×7×7 k-mesh): from 7 s (bands at 243 k-points) to 12 s (bands at 320 k-points) on 16 vCPUs (AMD EPYC), summing to 36 s.", "BoltzTraP2, band interpolation and Boltzmann transport (10 atoms, 5 bands, 600 irreducible k-points): 23 s on 4 vCPUs (AMD EPYC).", "Together these used 13 vCPU-minutes."]}}